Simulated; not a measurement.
{"reaction": "[Hf(OH)₄(H₂O)₂] + HSO₄⁻ + H⁺ ⇌ [Hf(SO₄)(OH)₂(H₂O)₃] + H₂O", "what": "Exchange of hydroxide, oxide or water for HSO₄⁻, and a proton, to give Hf(IV) with 1 × sulfate, at a net charge of 0", "ligand": {"name": "sulfate", "as_a_neutral_molecule": "H₂SO₄", "SMILES_without_its_movable_protons,_and_with_its_donors_numbered": "[O-:1]S([O-:2])(=[O:3])=[O:4]"}, "about": "An equilibrium in water at 25 °C and infinite dilution, of the sort that decides what wet etches, cleans and polishes dissolve and keep in solution. A complex here has one central atom, and is given in its lowest form found, with whatever number of bound waters that has. Ions and ligands are crossed to fill series, so many of these species would really precipitate, polymerise or react further, or form too slowly to be seen, and none of that is considered.", "series": ["Exchange of hydroxide, oxide or water for HSO₄⁻, and a proton, to give M(IV) with 1 × sulfate, at a net charge of 0", "Exchange of hydroxide, oxide or water for L, with a charge of −1, and a proton, to give Hf(IV) with 1 × L, at a net charge of 0", "Exchange of hydroxide, oxide or water for HSO₄⁻, and a proton, to give Hf(IV) with n × sulfate, at a net charge of 0", "Exchange of hydroxide, oxide or water for HSO₄⁻, and a proton, to give Hf(IV) with 1 × sulfate, at a net charge of q"], "method": {"solvent": "There are two models of the water, both inside a continuum. The fuller one gives each solute 12 explicit outer waters, beyond any that are bound to its centre. The other has no outer waters. The continuum has no hydrogen bonds, and hydrates small or highly charged ions too weakly, so without outer waters a reaction that neutralises charge is often too favourable by many powers of ten.", "structures": "The learned potential OrbMol-v2, with a cheap continuum and corrections from DFT, searched the number of bound waters, the donors, the protons' places, the shape and the conformation. The lowest forms were then relaxed in B3LYP-D4 by PySCF, in C-PCM water with SMD's radii, with def2-SVP on H to F, def2-TZVP on heavier atoms (less the main groups' f functions), and diffuse functions on N, chalcogens and halogens. They were ranked by their free energy in ωB97M-V, the main method, less 8 kJ/mol for each bound water, which is our estimate of its gain from outer waters. The lowest was given outer waters, as were any close second and any likely form with one or two more bound waters, which may last only among outer ones. The lowest of those was then taken, by that method and the potential's vibrations, or by DFT's own where those were in doubt. It's used in every method. The model with no outer waters uses the form from which that cluster was begun, which needn't be its own lowest. Except under its clusters, a species is described below as it is with no outer waters.", "outer_waters": "The learned potential searched about 250 arrangements of the outer waters on that form, and B3LYP-D4 relaxed the whole of the likeliest cluster in which the solute keeps its protons and ligands. Its vibrations are from one-sided differences of DFT's forces, less the potential's estimate of their anharmonic error. A solute X has the chemical potential of X(H₂O)₁₂, less that of (H₂O)₁₂ at a twelfth of the liquid's concentration. One minimum so stands for the liquid's many arrangements. Bound waters may come off as it relaxes, which leaves more than 12 outer ones, and those further ones are subtracted at water's own chemical potential. The solute's conformation isn't searched again among the waters, so it may keep an inner hydrogen bond that they would really open. A free ligand, or an ion with only water's ligands, usually has the mean of two or three independent searches. Any CCSD(T) value with outer waters is ωB97M-V's, plus what CCSD(T) changes in the reaction without them, in which each proton is for this counted as H₃O⁺ less H₂O. There is none if a species has another form among the waters.", "free_energies": "All methods share the terms for nuclear motion: a rigid rotor with B3LYP-D4's unscaled harmonic vibrations, from differences of its forces, with Grimme's free-rotor entropy for modes under about 100 cm⁻¹. Small imaginary wavenumbers, which waters' nearly free turns often give, count as real. The terms include the spin's multiplicity and the symmetry number, which for a complex and its clusters is that of its donors on the nearest ideal polyhedron, halved if it's chiral and its ligand isn't. A linear complex has the whole molecule's, if that is larger. Other forms, conformers and orbital degeneracy aren't counted. Solutes are at 1 mol/L, and water is the pure liquid.", "stand_ins": "So it searched again, with a closed-shell element standing in for the centre, for the outer waters of [Hf(OH)₄(H₂O)₂], and for the outer waters of [Hf(SO₄)(OH)₂(H₂O)₃]. DFT relaxed both results with the real element, and the second was taken if it was clearly lower or a new form.", "energies": "Final energies are single points by PySCF, in the def2-TZVPD basis with density fitting, in SMD's continuum of water at 25 °C, with SMD18's radii for Br and I and at least 2 Å for each metal. Elements past Kr have def2's scalar-relativistic core potentials, and there is no other relativity, no spin–orbit coupling and no counterpoise correction. The second continuum is C-PCM, with 1.2 times the van der Waals radii (1.32 Å for H, and at least 2.4 Å for metals) and no surface tensions. The values in a vacuum are on the same structures. There most ions with two or more negative charges don't bind their last electrons, which only the basis holds in. CCSD(T) is a composite estimate of its basis limit in a vacuum, with ωB97M-V's solvation energy added: Hartree–Fock in quadruple zeta, MP2's correlation extrapolated from triple and quadruple zeta (both by PySCF), and Psi4's DLPNO-CCSD(T) less its local MP2 in triple zeta, with its normal cut-offs, but for a tight one on pairs and looser ones on triples. The bases are jun-cc-pV(n+d)Z for H, B to F and Al to Cl, cc-pwCVnZ for the d block, and aug-cc-pwCVnZ less its highest diffuse shell for the heavier p block, with core potentials from Cu on. The d block's outer cores and the heavier p block's d shells are correlated, and other cores are frozen. On 14 small reactions of ours, the local approximation was 0.014 eV (0.6% of their mean size) from canonical CCSD(T) on average, and at most 0.04 eV (3%), and bound every complex a little too weakly.", "water": "With outer waters, a water molecule's chemical potential is the step from (H₂O)₁₂ to (H₂O)₁₃, by the means of about 16 searches of each. Without them, it's that of one molecule in the continuum, at 55.34 mol/L.", "protons": "With outer waters, the proton's chemical potential is calculated, as the step from (H₂O)₁₂ to H⁺(H₂O)₁₂. Without them it isn't calculated: its hydration free energy is −1112.5 kJ/mol, which Tissandier and colleagues derived from measurements (as given by Kelly, Cramer and Truhlar, J. Phys. Chem. B 111, 408).", "properties": "Charges, spins and Wiberg's bond orders are of ωB97M-V's orbitals in SMD, in intrinsic atomic orbitals that are built on the free atoms' Hartree–Fock orbitals. The frontier levels are that calculation's too, where the lowest empty one is often a diffuse state, and the dipole is about the centre of mass.", "tests": "Of 464 species that were searched again with twice the starts, 13 came out over 14 kJ/mol lower with outer waters, which is 2.5 powers of ten in a constant, and 13 as much higher. The largest fall was 25 kJ/mol. Of 925 searches of outer waters on ions that had several, 1 ended over 25 kJ/mol above their middle one, or the lower of two. Such a stray is left out, but wouldn't be noticed in a complex with a ligand, which nearly always has only one. In 189 reactions with no outer waters, ωB97M-V/def2-QZVPPD was 2.9 kJ/mol from the main method on average (4.2% of their free energies' mean size). In 189 reactions with no outer waters, ωB97M-V by Psi4 was 0.9 kJ/mol from the main method on average (1.3% of their free energies' mean size).", "runs": "The runs below include those on rival forms, whose warnings needn't apply to the forms that are used."}, "results": [{"model": "with 12 outer waters", "equation": "[Hf(OH)₄(H₂O)₂] + HSO₄⁻ + H⁺ ⇌ [Hf(SO₄)(OH)₂(H₂O)₃] + H₂O", "known_error": "We found too few measured constants of this sort to check it. As a rough guide, this is the check of our binding constants. Against 553 binding constants that were measured, or follow from measured constants, ωB97M-V's values with 12 outer waters were 2.5 powers of ten off on average (50% of their mean size), with a mean error of +1.8.", "scatter": "Independent searches of one solute's outer waters scatter by about 6 kJ/mol, which here is a standard deviation of about 1.3 in the value.", "log₁₀ K of exchange": {"ωB97M-V": 11.2, "PBE0-D3(BJ)": 10.5, "r²SCAN-D4": 8.6, "CCSD(T)": 11.4}, "agreement": "The 4 methods agree in sign, and span 2.8, or 25% of ωB97M-V's value. They share the structures and the model of the water, whose errors aren't in that spread."}, {"model": "with no outer waters", "equation": "[Hf(OH)₄(H₂O)₂] + HSO₄⁻ + H⁺ ⇌ [Hf(SO₄)(OH)₂(H₂O)₃] + H₂O", "known_error": "We found too few measured constants of this sort to check it. As a rough guide, this is the check of our binding constants. Against 553 binding constants that were measured, or follow from measured constants, ωB97M-V's values with no outer waters were 9.3 powers of ten off on average (185% of their mean size), with a mean error of +9.3.", "log₁₀ K of exchange": {"ωB97M-V": 9.2, "PBE0-D3(BJ)": 12.3, "r²SCAN-D4": 10.7, "LC-ωPBE-D3(BJ)": 12.5, "CCSD(T)": 11.1}, "agreement": "The 5 methods agree in sign, and span 3.3, or 36% of ωB97M-V's value. They share the structures and the model of the water, whose errors aren't in that spread.", "in_another_continuum": {"ωB97M-V in C-PCM": 8.7}}], "free_energy's_parts_kJ_per_mol": {"ωB97M-V energy in a vacuum": -1441.2, "ωB97M-V SMD solvation": 199.2, "the protons' cited hydration": 1112.5, "B3LYP-D4 nuclear motion, with spin and symmetry": 76.7, "total with no outer waters": -52.7, "ωB97M-V change to the model with outer waters": -11.2, "total with 12 outer waters": -63.9}, "species": [{"species": "[Hf(OH)₄(H₂O)₂]", "spin": "singlet", "coordination_number": 6, "shape": "distorted octahedral", "opposite_each_other": ["H₂O and OH", "H₂O and OH", "OH and OH"], "bonds_to_the_centre": [{"donor": "OH", "B3LYP-D4_lengths_Å": [2.021, 2.024, 2.038, 2.04], "ωB97M-V_bond_orders": [0.82, 0.81, 0.76, 0.76]}, {"donor": "H₂O", "B3LYP-D4_lengths_Å": [2.356, 2.368], "ωB97M-V_bond_orders": [0.29, 0.28]}], "ωB97M-V_charges_e": {"Hf": 1.69, "H₂O, on average": 0.17, "OH, on average": -0.51}, "most_positive_proton": {"on": "O", "ωB97M-V_charge_e": 0.435, "B3LYP-D4_bond_length_Å": 0.971}, "ωB97M-V_levels_eV": {"highest filled": -10.552, "lowest empty": 0.599}, "ωB97M-V_dipole_D": 15.72, "ωB97M-V_SMD_solvation_energy_kJ_per_mol": -217.2, "CCSD_T1_diagnostic": 0.015, "B3LYP-D4_zero_point_energy_kJ_per_mol": 253.5, "symmetry_number": 2, "searched": {"relaxations by the learned potential": 264, "constitutions ranked by DFT": 9, "forms that DFT began to relax": 6}, "other_forms": [{"form": "[Hf(OH)₄(H₂O)]", "spin": "singlet", "shape": "trigonal bipyramidal", "donors": {"OH": 4, "H₂O": 1}, "free_energy_above_it_with_no_outer_waters_kJ_per_mol": {"ωB97M-V": 10.7, "PBE0-D3(BJ)": 4.7, "r²SCAN-D4": 11.2, "LC-ωPBE-D3(BJ)": 7.1}}], "its_clusters_with_outer_waters": [{"hydrogen_bonds_given_to_the_outer_waters": 7, "hydrogen_bonds_taken_from_them": 5, "ωB97M-V_charge_on_them_e": 0.03, "B3LYP-D4_bonds_to_the_centre_Å": {"OH": [1.998, 2.036, 2.067, 2.097], "H₂O": [2.283, 2.369]}, "ωB97M-V_chemical_potential_less_that_with_no_outer_waters_kJ_per_mol": -18.2}, {"hydrogen_bonds_given_to_the_outer_waters": 8, "hydrogen_bonds_taken_from_them": 5, "ωB97M-V_charge_on_them_e": 0.0, "B3LYP-D4_bonds_to_the_centre_Å": {"OH": [2.013, 2.021, 2.071, 2.114], "H₂O": [2.293, 2.334]}, "ωB97M-V_chemical_potential_less_that_with_no_outer_waters_kJ_per_mol": -17.4}, {"hydrogen_bonds_given_to_the_outer_waters": 6, "hydrogen_bonds_taken_from_them": 4, "ωB97M-V_charge_on_them_e": 0.13, "B3LYP-D4_bonds_to_the_centre_Å": {"OH": [2.0, 2.057, 2.061, 2.087], "H₂O": [2.28, 2.326]}, "ωB97M-V_chemical_potential_less_that_with_no_outer_waters_kJ_per_mol": -18.5}]}, {"species": "HSO₄⁻", "spin": "singlet", "the_ligands'_movable_protons_are_on": {"sulfuryl O": 1}, "most_positive_proton": {"on": "O", "ωB97M-V_charge_e": 0.426, "B3LYP-D4_bond_length_Å": 0.975}, "ωB97M-V_most_negative_donor's_charge_e": -1.05, "ωB97M-V_levels_eV": {"highest filled": -10.128, "lowest empty": 0.955}, "ωB97M-V_dipole_D": 4.09, "ωB97M-V_SMD_solvation_energy_kJ_per_mol": -285.1, "CCSD_T1_diagnostic": 0.0152, "B3LYP-D4_zero_point_energy_kJ_per_mol": 70.0, "symmetry_number": 1, "searched": {"relaxations by the learned potential": 176, "constitutions ranked by DFT": 1, "forms that DFT began to relax": 2}, "its_clusters_with_outer_waters": [{"hydrogen_bonds_given_to_the_outer_waters": 1, "hydrogen_bonds_taken_from_them": 7, "ωB97M-V_charge_on_them_e": -0.15, "ωB97M-V_chemical_potential_less_that_with_no_outer_waters_kJ_per_mol": 0.4}, {"hydrogen_bonds_given_to_the_outer_waters": 1, "hydrogen_bonds_taken_from_them": 5, "ωB97M-V_charge_on_them_e": -0.09, "ωB97M-V_chemical_potential_less_that_with_no_outer_waters_kJ_per_mol": -2.5}, {"hydrogen_bonds_given_to_the_outer_waters": 1, "hydrogen_bonds_taken_from_them": 6, "ωB97M-V_charge_on_them_e": -0.1, "ωB97M-V_chemical_potential_less_that_with_no_outer_waters_kJ_per_mol": -0.9}]}, {"species": "[Hf(SO₄)(OH)₂(H₂O)₃]", "spin": "singlet", "coordination_number": 6, "shape": "distorted octahedral", "opposite_each_other": ["H₂O and H₂O", "H₂O and OH", "OH and sulfuryl O of SO₄"], "bonds_to_the_centre": [{"donor": "sulfuryl O of SO₄", "B3LYP-D4_lengths_Å": [2.12], "ωB97M-V_bond_orders": [0.55]}, {"donor": "OH", "B3LYP-D4_lengths_Å": [1.969, 1.974], "ωB97M-V_bond_orders": [0.93, 0.93]}, {"donor": "H₂O", "B3LYP-D4_lengths_Å": [2.206, 2.225, 2.282], "ωB97M-V_bond_orders": [0.43, 0.4, 0.34]}], "ωB97M-V_charges_e": {"Hf": 1.76, "SO₄": -1.45, "OH, on average": -0.42, "H₂O, on average": 0.18}, "most_positive_proton": {"on": "O", "ωB97M-V_charge_e": 0.454, "B3LYP-D4_bond_length_Å": 0.972}, "ωB97M-V_levels_eV": {"highest filled": -10.222, "lowest empty": 0.561}, "ωB97M-V_dipole_D": 20.81, "ωB97M-V_SMD_solvation_energy_kJ_per_mol": -272.3, "CCSD_T1_diagnostic": 0.0154, "B3LYP-D4_zero_point_energy_kJ_per_mol": 300.7, "symmetry_number": 1, "searched": {"relaxations by the learned potential": 660, "constitutions ranked by DFT": 62, "forms that DFT began to relax": 11}, "other_forms": [{"form": "[Hf(SO₄)(OH)₂(H₂O)₄]", "spin": "singlet", "shape": "dodecahedral", "donors": {"sulfuryl O of SO₄": 2, "OH": 2, "H₂O": 4}, "free_energy_above_it_with_no_outer_waters_kJ_per_mol": {"ωB97M-V": 11.5, "PBE0-D3(BJ)": 26.9, "r²SCAN-D4": 14.0, "LC-ωPBE-D3(BJ)": 22.8}}, {"form": "[Hf(SO₄)(OH)₂(H₂O)₂]", "spin": "singlet", "shape": "octahedral", "donors": {"sulfuryl O of SO₄": 2, "OH": 2, "H₂O": 2}, "free_energy_above_it_with_no_outer_waters_kJ_per_mol": {"ωB97M-V": 5.3, "PBE0-D3(BJ)": 7.6, "r²SCAN-D4": 9.4, "LC-ωPBE-D3(BJ)": 4.3}}], "B3LYP-D4_harmonic_wavenumbers_cm⁻¹": "48 65 66 96 112 123 146 150 162 168 171 194 201 216 222 246 252 273 278 288 313 347 368 398 442 450 556 563 574 578 584 605 613 631 822 880 891 996 1082 1178 1561 1574 1578 3117 3247 3736 3790 3805 3815 3847 3857", "B3LYP-D4_atoms_Å": "Hf 0.000 0.000 0.000; O 0.136 -1.919 0.891; S 1.137 -3.093 0.911; O 0.564 -4.165 1.710; O 2.389 -2.561 1.488; O 1.330 -3.484 -0.506; O -1.946 -0.002 -0.331; O 0.575 1.599 -0.994; O -0.400 0.933 1.980; O 2.094 0.021 0.908; O 0.649 -1.240 -1.705; H -2.554 0.661 -0.685; H 2.427 -0.875 1.188; H 1.238 -0.877 -2.386; H 1.399 1.956 -1.350; H -1.213 1.439 2.142; H 2.822 0.497 0.480; H 0.310 1.337 2.507; H 0.971 -2.156 -1.456", "forms_compared_with_outer_waters": {"about": "Each is from its own search, and as DFT left it. Their free energies are by ωB97M-V and the learned potential's vibrations, and are unsure by about 10 kJ/mol. ", "forms": [{"form": "[Hf(SO₄)(OH)₂(H₂O)₃]", "spin": "singlet", "shape": "octahedral", "donors": {"sulfuryl O of SO₄": 1, "OH": 2, "H₂O": 3}, "free_energy_kJ_per_mol": 0}, {"form": "[Hf(SO₄)(OH)₂(H₂O)₄]", "spin": "singlet", "shape": "square antiprismatic", "donors": {"sulfuryl O of SO₄": 2, "OH": 2, "H₂O": 4}, "free_energy_kJ_per_mol": 13}]}, "its_clusters_with_outer_waters": [{"hydrogen_bonds_given_to_the_outer_waters": 5, "hydrogen_bonds_taken_from_them": 6, "ωB97M-V_charge_on_them_e": 0.17, "B3LYP-D4_bonds_to_the_centre_Å": {"sulfuryl O of SO₄": [2.141], "OH": [1.978, 2.034], "H₂O": [2.141, 2.188, 2.265]}, "ωB97M-V_chemical_potential_less_that_with_no_outer_waters_kJ_per_mol": -32.2}], "the_first_cluster's_B3LYP-D4_atoms_Å": "Hf 0.000 0.000 0.000; O 0.121 -1.995 0.767; S 1.010 -3.224 0.566; O 0.511 -4.290 1.430; O 2.388 -2.807 0.947; O 0.955 -3.582 -0.861; O -1.936 0.043 -0.404; O 0.519 1.726 -0.941; O -0.313 0.754 1.979; O 2.157 -0.042 0.689; O 0.593 -1.080 -1.808; H -2.590 0.764 -0.278; H 2.476 -0.952 0.872; H 1.351 -0.687 -2.350; H 1.431 2.054 -0.901; H -1.202 1.109 2.296; H 2.823 0.395 0.079; H 0.299 0.586 2.767; H 0.753 -2.051 -1.703; O 0.510 1.869 -3.764; H 0.402 1.808 -2.786; H -0.309 1.499 -4.126; O 0.522 -3.990 4.206; H 0.473 -4.170 3.240; H 0.820 -4.824 4.601; O -3.402 2.319 0.136; H -2.714 2.930 -0.244; H -4.260 2.627 -0.190; O 2.499 0.027 -3.189; H 2.907 -0.706 -3.708; H 1.952 0.606 -3.761; O 4.230 -2.242 -1.133; H 4.293 -1.281 -1.013; H 3.576 -2.522 -0.458; O -1.329 3.738 -0.857; H -0.622 3.043 -0.870; H -1.005 4.416 -0.245; O 1.234 0.281 4.013; H 1.923 0.955 4.116; H 1.723 -0.580 3.895; O -2.667 1.673 2.676; H -2.624 2.461 3.240; H -3.029 1.986 1.810; O 2.497 -2.095 3.732; H 2.589 -2.306 2.780; H 1.843 -2.761 4.048; O 3.728 -2.305 -3.864; H 3.103 -3.006 -4.104; H 3.864 -2.405 -2.891; O 3.700 1.189 -1.055; H 3.389 0.794 -1.908; H 4.665 1.106 -1.053; O -2.740 -2.438 -1.381; H -1.906 -2.930 -1.403; H -2.487 -1.550 -1.036"}], "run_times": ["a search by a learned potential (OrbMol-v2, with a cheap continuum), with single points by B3LYP-D4 in C-PCM water in PySCF, 3 runs (3 to 18 atoms): 18 to 164 s each on 8 vCPUs (AMD EPYC).", "relaxation of the likeliest forms by B3LYP-D4 in C-PCM water, in PySCF, 2 runs (18 to 22 atoms): 291 to 314 s each on 8 vCPUs (AMD EPYC, Intel Xeon).", "a search by a learned potential (OrbMol-v2, with a cheap continuum), with single points and forces by B3LYP-D4 in C-PCM water in PySCF (21 atoms): 214 s on 8 vCPUs (AMD EPYC).", "relaxation of the likeliest forms by B3LYP-D4 in C-PCM water, in PySCF, 2 runs (3 to 6 atoms): 17 to 54 s each on 4 vCPUs (AMD EPYC).", "vibrations by B3LYP-D4 in C-PCM water, in PySCF, 3 runs (3 to 12 atoms): 5 to 464 s each on 4 vCPUs (AMD EPYC).", "def2-TZVPD single points in PySCF, in four functionals in SMD water, and in ωB97M-V also in C-PCM and a vacuum, 11 runs (3 to 22 atoms): 11 to 916 s each on 4 vCPUs (AMD EPYC, Intel Xeon).", "vibrations by B3LYP-D4 in C-PCM water, in PySCF, 4 runs (15 to 22 atoms): 211 to 752 s each on 16 vCPUs (AMD EPYC).", "a search for forms with more bound waters by a learned potential (OrbMol-v2, with a cheap continuum), with single points by B3LYP-D4 in C-PCM water in PySCF (21 atoms): 96 s on 8 vCPUs (AMD EPYC).", "a search of outer waters by a learned potential (OrbMol-v2, with a cheap continuum), 8 runs (42 to 58 atoms): 442 to 1,487 s each on 32 vCPUs (AMD EPYC, Intel Xeon).", "relaxation with outer waters by B3LYP-D4 in C-PCM water, in PySCF, 11 runs (42 to 55 atoms): 547 to 1,456 s each on 16 vCPUs (AMD EPYC, Intel Xeon).", "a search of outer waters by a learned potential (OrbMol-v2, with a cheap continuum), with a closed-shell stand-in for the centre, 5 runs (51 to 58 atoms): 645 to 2,059 s each on 32 vCPUs (AMD EPYC, Intel Xeon).", "vibrations with outer waters by B3LYP-D4 in C-PCM water, in PySCF, 12 runs (42 to 55 atoms): 1,261 to 2,496 s each on 32 vCPUs (AMD EPYC, Intel Xeon).", "def2-TZVPD single points in PySCF, in three functionals in SMD water, 6 runs (42 to 51 atoms): 428 to 1,152 s each on 16 vCPUs (AMD EPYC, Intel Xeon).", "a search by a learned potential (OrbMol-v2, with a cheap continuum), with single points by B3LYP-D4 in C-PCM water in PySCF (25 atoms): 345 s on 16 vCPUs (AMD EPYC).", "relaxation of the likeliest forms by B3LYP-D4 in C-PCM water, in PySCF (25 atoms): 739 s on 16 vCPUs (Intel Xeon).", "a search by a learned potential (OrbMol-v2, with a cheap continuum), with single points and forces by B3LYP-D4 in C-PCM water in PySCF, 2 runs (25 atoms): 362 to 624 s each on 16 vCPUs (AMD EPYC, Intel Xeon).", "def2-TZVPD single points in PySCF, in four functionals in SMD water, and in ωB97M-V also in C-PCM and a vacuum (25 atoms): 789 s on 8 vCPUs (Intel Xeon).", "def2-TZVPD single points in PySCF, in three functionals in SMD water, 2 runs (55 to 58 atoms): 930 to 954 s each on 32 vCPUs (AMD EPYC).", "relaxation with outer waters by B3LYP-D4 in C-PCM water, in PySCF, 2 runs (58 atoms): 844 to 1,109 s each on 32 vCPUs (AMD EPYC, Intel Xeon)."]}